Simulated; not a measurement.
{"formula": "Ni2Rh3Ir2", "space_group": "P-1", "property": "plasma frequency and Fermi velocity", "method": {"name": "r²SCAN", "program": "The DFT code and BoltzTraP2 26.3.1", "known_error": "In our tests on 28 metals, its plasma frequencies missed the measured ones by 13% in the median and were mostly too high, most of all in the magnets Fe and FeSn, at 1.7 and 2.6 times the measured."}, "notes": ["The sums over the Fermi surface are at 300 K, without spin–orbit coupling. The plasma frequency is Drude's, unscreened. All electrons are taken to have one mean free path λ, which isn't calculated. Correlations that make electrons heavier are left out.", "These are the figures of the magnetic order that is given, and can change much with that order."], "caution": "Some of these results are doubtful; see the notes after them.", "structure": {"cell": {"a": 4.559, "b": 4.558, "c": 4.621, "alpha": 99.61, "beta": 99.8, "gamma": 99.51}, "sites": [["Ni", "2i", 0.14, 0.5727, 0.288], ["Rh", "1a", 0, 0, 0], ["Rh", "2i", 0.4247, 0.7069, 0.8535], ["Ir", "2i", 0.2844, 0.1414, 0.5686]], "relaxed_in": "r²SCAN", "starting_structure": "a calculated one from the Alexandria database"}, "values": {"plasma_frequency_eV": 4.67, "rms_fermi_velocity_1e5_m_per_s": 2.89, "resistivity_times_mean_free_path_1e-16_ohm_m2": 7.36, "lowest_plasma_frequency_eV": 4.23, "highest_plasma_frequency_eV": 4.99, "resistivity_times_mean_free_path_along_best_axis_1e-16_ohm_m2": 6.55, "resistivity_times_mean_free_path_along_worst_axis_1e-16_ohm_m2": 8.66, "spin_polarisation_of_current_percent": -21}, "ground_state": {"method": "r²SCAN", "program": "dft", "energy_above_hull_meV_per_atom": 35, "magnetic_order": "ferromagnetic", "kind_of_order_is_decided_in_this_method": false}, "notes_on_the_results": {"notes": ["The plasma frequency is 4.99 eV at 13° from [101], 4.76 at 8° from the normal to the ac plane and 4.23 at 15° from [10−1], with a root mean square of 4.67.", "The resistivity times λ is 6.55 × 10⁻¹⁶ Ω m² at 15° from [101], 7.17 at 5° from the normal to the ac plane and 8.66 at 15° from [10−1], with a harmonic mean of 7.36.", "The mean plasma frequency is 2.94 eV for the majority spin and 3.62 eV for the minority spin, which add in squares. In these sums the two spins have 0.72 and 0.58 states per eV and atom, with root-mean-square velocities of 2.45 and 3.37 × 10⁵ m/s. With one relaxation time, the current's spin polarisation is 21%, in favour of the minority spin.", "A check of the slopes at some points suggests that the interpolation makes the plasma frequency about 3% too low.", "The remaining notes are on the crystal's structure and ground state.", "The magnetic order is undecided, since the lowest states are too close to rank with confidence. DFT often gives a metal weak moments that the real one lacks, so this one's may not be real."]}, "run_times": {"this_property": ["r²SCAN single point with band energies, 30 runs (7 atoms, 1,152 k-points, spin-polarised): from 30 s (bands at 617 k-points) to 59 s (bands at 616 k-points) on 16 vCPUs (AMD EPYC), summing to 24 min.", "BoltzTraP2, band interpolation and Boltzmann transport, 2 runs (7 atoms, 16 bands): 5 s (422 irreducible k-points) and 9 s (1,276 irreducible k-points) on 4 vCPUs (Intel Xeon).", "BoltzTraP2, band interpolation and Boltzmann transport, 2 runs (7 atoms): 33 s (16 bands, 3,751 irreducible k-points) and 3.8 min (17 bands, 9,862 irreducible k-points) on 32 vCPUs (AMD EPYC).", "Together these used 8.9 vCPU-hours."]}}